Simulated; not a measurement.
{"series": "The resistivity of foreign atoms between the sites of Al2Lu", "what_changes": "the foreign element", "about": "These values are gathered from the members' own records, and the series may have further members that aren't given here. A pair of members is compared in the methods that have both. The methods disagree on it if two put it in opposite orders, each by more than any stated margin, and it's otherwise too close to tell if one is within that margin. Signs are counted likewise. A percentage is null where the mean size is within the margin. Agreement between methods doesn't show that they're right.", "quantities": [{"quantity": "the added resistivity in the dilute limit, in µΩ·cm per at.%, as a mean over directions", "methods_and_checks": ["The cold residual resistivity of a lone relaxed defect, by plane-wave PAW DFT, with no spin–orbit coupling. This method passed its lab check on elemental metals. The main method differed from the measured residual resistivities of 67 solutes and vacancies, in 12 elemental metals, by 30% on average, where our limit for passing is 35%. The 6 vacancies were off by a factor of 1.6 on average (5 too high), and the 12 solutes in cobalt by a factor of 1.6 on average (11 too low). The worst was a magnetic solute, too low by a factor of 4.9 in r²SCAN, but within a quarter in three other functionals. The main method differed from 6 less certain values, among them Ru's only two, by a factor of 2.3 on average. We found no measurement for Rh, Ir or a compound."], "members": [{"member": "C", "r²SCAN": 22.9, "PBEsol": 23.4, "RPBE": 22.2, "LAK": 22.2}, {"member": "N", "r²SCAN": 24.6, "PBEsol": 24.2, "RPBE": 23.5, "LAK": 24.2}, {"member": "O", "r²SCAN": 24.8, "PBEsol": 24.5, "RPBE": 23.3, "LAK": 24.1}, {"member": "Cl", "r²SCAN": 33.0, "PBEsol": 33.4, "RPBE": 31.6, "LAK": 31.8}], "agreement": {"margin": 0.1, "all methods": {"on_each_member's_sign": {"agree": 4, "disagree": 0}, "on_each_pair's_order": {"agree": 5, "disagree": 1}}, "PBEsol against r²SCAN": {"on_each_member's_sign": {"agree": 4, "disagree": 0}, "on_each_pair's_order": {"agree": 6, "disagree": 0}, "mean_difference": 0.05, "mean_absolute_difference_as_percent_of_the_mean_size": 1.5, "mean_absolute_difference_in_changes_between_members_as_percent_of_their_mean_size": 11.1}, "RPBE against r²SCAN": {"on_each_member's_sign": {"agree": 4, "disagree": 0}, "on_each_pair's_order": {"agree": 5, "disagree": 1}, "mean_difference": -1.17, "mean_absolute_difference_as_percent_of_the_mean_size": 4.5, "mean_absolute_difference_in_changes_between_members_as_percent_of_their_mean_size": 8.9}, "LAK against r²SCAN": {"on_each_member's_sign": {"agree": 4, "disagree": 0}, "on_each_pair's_order": {"agree": 5, "disagree": 0, "too_close_to_tell": 1}, "mean_difference": -0.75, "mean_absolute_difference_as_percent_of_the_mean_size": 2.8, "mean_absolute_difference_in_changes_between_members_as_percent_of_their_mean_size": 7.9}}}]}